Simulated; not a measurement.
{"formula": "C24H20N2O10", "space_group": "P1", "property": "effective masses", "method": {"name": "r²SCAN+rVV10 without spin–orbit coupling or phonons, as the bare bands' conductivity masses, averaged over each edge's carriers at 300 K", "program": "The DFT code and BoltzTraP2 26.3.1"}, "notes": ["A carrier's mass is the harmonic mean over directions.", "The distance to the next band is the least at one k-point, among the states within 0.1 eV of the edge.", "A density-of-states mass gives the effective density of states at 300 K, and can lie under the conductivity mass where a band isn't parabolic.", "Values are capped at 50 mₑ. A heavier mass is only rough, and the interpolation's noise can make it far too light.", "Coordinates of k are in the reciprocal axes of the conventional cell.", "The remaining notes are on the crystal's structure and ground state.", "In a crystal of molecules, the gap in r²SCAN+rVV10 was typically 35 to 45% narrower than by G₀W₀ in our tests."], "caution": "Some of these results are doubtful; see the notes after them.", "values": {"electron_mass_mₑ": 4.8, "electron_masses_by_direction_mₑ": {"at 2° from a": 1.6, "at 8° from c": "over 50", "at 5° from the normal to the ac plane": "over 50"}, "electron_density_of_states_mass_mₑ": 5.8, "effective_density_of_conduction_states_at_300_K_per_cm3": 3.5e+20, "conduction_bottom_at": "zone-boundary point k = (0.5, 0, 0.5)", "distance_to_the_next_conduction_band_eV": 0.14, "hole_mass_mₑ": 23, "hole_masses_by_direction_mₑ": {"at 2° from a": 8.2, "at 7° from c": "over 50", "at 4° from the normal to the ac plane": "over 50"}, "hole_density_of_states_mass_mₑ": 12, "effective_density_of_valence_states_at_300_K_per_cm3": 9.9e+20, "valence_top_at": "zone-boundary point k = (0, 0.5, 0.5)", "distance_to_the_next_valence_band_eV": 0.21}, "structure": {"cell": {"a": 4.928, "b": 10.126, "c": 11.321, "alpha": 74.09, "beta": 82.23, "gamma": 78.07}, "sites": [["C", "1a", 0, 0, 0], ["C", "1a", 0.002, 0.5021, 0.704], ["C", "1a", 0.0319, 0.8394, 0.0497], ["C", "1a", 0.1136, 0.281, 0.3449], ["C", "1a", 0.1703, 0.0335, 0.3545], ["C", "1a", 0.1962, 0.4116, 0.2987], ["C", "1a", 0.1919, 0.0328, 0.8834], ["C", "1a", 0.2215, 0.747, 0.6329], ["C", "1a", 0.263, 0.1618, 0.3065], ["C", "1a", 0.333, 0.6341, 0.5828], ["C", "1a", 0.4259, 0.4228, 0.2154], ["C", "1a", 0.4991, 0.1776, 0.2214], ["C", "1a", 0.5474, 0.1429, 0.5661], ["C", "1a", 0.5495, 0.4764, 0.8785], ["C", "1a", 0.5789, 0.3054, 0.1771], ["C", "1a", 0.5829, 0.6328, 0.4886], ["C", "1a", 0.6517, 0.5988, 0.8462], ["C", "1a", 0.6704, 0.3657, 0.824], ["C", "1a", 0.8018, 0.1436, 0.4748], ["C", "1a", 0.8721, 0.8138, 0.1765], ["C", "1a", 0.8808, 0.6152, 0.7571], ["C", "1a", 0.8953, 0.3773, 0.7379], ["C", "1a", 0.9394, 0.025, 0.4376], ["C", "1a", 0.9941, 0.7383, 0.7181], ["H", "1a", 0.0783, 0.5005, 0.3294], ["H", "1a", 0.2575, 0.079, 0.0597], ["H", "1a", 0.2831, 0.943, 0.3241], ["H", "1a", 0.2709, 0.0188, 0.7143], ["H", "1a", 0.3193, 0.4351, 0.5824], ["H", "1a", 0.3195, 0.8383, 0.6033], ["H", "1a", 0.4083, 0.8057, 0.1011], ["H", "1a", 0.3722, 0.4645, 0.946], ["H", "1a", 0.4883, 0.5239, 0.1795], ["H", "1a", 0.5568, 0.684, 0.8877], ["H", "1a", 0.5824, 0.2711, 0.8484], ["H", "1a", 0.6178, 0.0867, 0.1941], ["H", "1a", 0.7622, 0.3151, 0.1128], ["H", "1a", 0.7738, 0.3521, 0.4542], ["H", "1a", 0.7839, 0.0419, 0.9794], ["H", "1a", 0.8562, 0.9298, 0.4747], ["H", "1a", 0.8912, 0.7466, 0.3511], ["H", "1a", 0.902, 0.8263, 0.7562], ["H", "1a", 0.9258, 0.801, 0.9902], ["H", "1a", 0.9924, 0.2934, 0.6956], ["O", "1a", 0.0226, 0.7578, 0.2697], ["O", "1a", 0.071, 0.0597, 0.0879], ["O", "1a", 0.1195, 1.0013, 0.7893], ["O", "1a", 0.3098, 0.772, 0.0482], ["O", "1a", 0.3973, 0.0827, 0.8839], ["O", "1a", 0.4281, 0.256, 0.5866], ["O", "1a", 0.4806, 0.0245, 0.612], ["O", "1a", 0.6179, 0.8497, 0.1867], ["O", "1a", 0.6475, 0.5301, 0.444], ["O", "1a", 0.7015, 0.7371, 0.4653], ["N", "1a", 0.2228, 0.5187, 0.618], ["N", "1a", 0.8886, 0.2649, 0.4287]], "relaxed_in": "r²SCAN+rVV10", "starting_structure": "a measured one from the Crystallography Open Database"}, "ground_state": {"method": "r²SCAN+rVV10", "program": "dft", "energy_above_hull_meV_per_atom": 198, "magnetic_order": "none"}, "notes_on_the_results": {"notes": ["Electrons, whose edge lies at the zone-boundary point k = (0.5, 0, 0.5): 1.65 mₑ at 2° from a, 61 at 8° from c and 180 at 5° from the normal to the ac plane, with a harmonic mean of 4.78. Their density-of-states mass, with all bands and valleys, is 5.82 mₑ. At the edge's own wavevector, the next band lies 0.18 eV higher. Among the states within 0.1 eV of the edge, that vertical distance falls to about 0.14 eV.", "Holes, whose edge lies at the zone-boundary point k = (0, 0.5, 0.5): 8.21 mₑ at 2° from a, 150 at 7° from c and 620 at 4° from the normal to the ac plane, with a harmonic mean of 23.1. Their density-of-states mass, with all bands and valleys, is 11.6 mₑ. At the edge's own wavevector, the next band lies 0.44 eV lower. Among the states within 0.1 eV of the edge, that vertical distance falls to about 0.21 eV.", "HSE06 puts the valence top at zone-boundary point k = (0.5, 0.5, 0), so the holes' masses may differ from these."], "on_the_method": {"known_error": "We have no test on crystals of molecules or on bands as narrow as its electrons' and holes', whose masses depend strongly on the functional, and whose real carriers often hop as small polarons."}}, "run_times": {"this_property": ["r²SCAN+rVV10 single point with band energies, 5 runs (56 atoms, 20 k-points): from 26 s (bands at 58 k-points) to 2.1 min (bands at 320 k-points) on 16 vCPUs (AMD EPYC), summing to 6.1 min.", "BoltzTraP2, band interpolation and Boltzmann transport (56 atoms, 6 bands, 448 irreducible k-points): 4 s on 4 vCPUs (AMD EPYC).", "Together these used 98 vCPU-minutes."]}}